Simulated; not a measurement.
{"step": "SiClOC(CH3)(CHC(CH3)(O))* → SiOC(CH3)(CHC(CH3)(O))* + Cl*", "face": "NiSi(111)", "about": "Part of a network of reactions for the thermal atomic layer deposition of NiSi on itself. The slab was cut from the crystal at rev-vdW-DF2's lattice (a = 5.156, b = 3.364, c = 5.600 Å), and is 8.2 Å thick, with its lowest 57% of atoms held and Ni and Si outermost. In rev-vdW-DF2 it had the lowest surface energy, by only 1 to 3%, of 39 endings of 9 low-index faces that aren't polar, each in its smallest cell, at chemical potentials midway between those of the film's equilibria with its two neighbouring solids. In rev-vdW-DF2's tests of this slab with Cl, CO and an adatom, a finer k-mesh than the energies' moved an energy of adsorption by up to 0.01 eV (0.8%), a wider cell (where the site was the same) by 0.009 eV (0.7%), and more held layers by 0.03 eV (2.3%), where the percentages are of those energies' mean size.", "method": "Plane-wave PAW DFT in our DFT code. rev-vdW-DF2 made the structures and vibrations, from starts that learned potentials proposed, and r²SCAN+rVV10, optB88-vdW and RPBE are single points on those structures. optB88-vdW is close kin to rev-vdW-DF2, so their agreement shows little, and RPBE has no dispersion, so it binds large fragments too weakly. A star marks what is adsorbed. Each fragment is alone in its cell on a clean face, where a film that grows is crowded and rough. Energies are electronic, with no zero-point energy unless they say so. The slab is Ni42Si48, with its lowest 51 atoms held, in a cell of 1.16 nm² by 25 Å, with a dipole correction. Its k-mesh is 2×2 shifted for structures and 3×3 shifted for energies, which are extrapolated from a Gaussian smearing of 0.2 eV. Each energy had a search for lower electronic states. rev-vdW-DF2's also tested for a magnet, and the other methods have spin only where it found one. Wavenumbers are with the slab held still, so by the reduced mass the stretch of a bond to one of its atoms is too low, by up to about half where that atom is much the lighter. Reactants and products are each at their lowest found, and apart, from runs that aren't among those timed here. Atoms count as bonded within 1.22 times the sum of their covalent radii plus 0.1 Å, and hollows of different stacking aren't told apart.", "search": "The learned potential PET-MAD began 18 scans and 40 guesses with the bonds half made, and refined the lowest, which it also tried at 24 other places. Another learned potential climbed from 32 copies of the lowest tops. DFT tried 2 of the lowest paths, and a lower one may exist. Moves between sites and conformers are taken to be faster than the step. One calculator jumped between all these structures, which is the likely cause of any warning on its trajectory's energy.", "known_errors": ["Against 15 barriers of small molecules on Ru, Rh, Ir and NiAl, derived from measurements (three are those of functionals that match molecular beams, one of them RPBE), the mean absolute error was 0.41 eV (46% of the mean size) in rev-vdW-DF2, 0.50 (55%) in r²SCAN+rVV10, 0.35 (39%) in optB88-vdW and 0.16 (18%) in RPBE. On average rev-vdW-DF2 put the 7 from the gas 0.56 eV (77%) too low, the 5 splittings on the surface 0.29 eV (31%) too low and the 3 recombinations 0.28 eV (22%) too high. In rev-vdW-DF2, 29 differences between them of over 0.2 eV (0.87 on average) were 58% off, and 86% had the right sign. So rev-vdW-DF2 missed our pass mark (0.2 eV and 25%, with differences under 50% off and 85% right in sign). RPBE met it. Trends between faces are barely tested. No measured case had a halogen, a precursor or a large ligand, or was on Mo or a silicide.", "A random 162 steps were searched again on PET-MAD alone, about three times as hard and from another seed. In rev-vdW-DF2 its top was over 0.1 eV lower (about 14% of a typical barrier) in 24, and that much higher in 11. Only 10 of the lower ones were converged saddles that lead to the products, and those were at most 0.5 eV lower.", "As a test of the program alone, VASP made r²SCAN+rVV10 single points on the same structures for 1099 steps of smaller fragments without spin. Its barriers differed from our DFT code's by a mean 0.004 eV (0.6% of their mean size), and by at most 0.03."], "outcome": "The top is a saddle that was converged on DFT's forces, with a negative curvature along its mode. DFT relaxations from its two sides gave the structures before and after it. Those could stop at 0.05 eV/Å, so either may be a shelf and no true minimum.", "top_above_the_reactants_eV": {"rev-vdW-DF2": 0.69, "r²SCAN+rVV10": 0.7, "optB88-vdW": 0.78, "RPBE": 0.73, "range": "0.09 eV, 12% of their mean size (0.09 eV without RPBE)"}, "reaction_energy_eV": {"rev-vdW-DF2": -0.27, "r²SCAN+rVV10": -0.32, "optB88-vdW": -0.31, "RPBE": -0.69, "range": "0.42 eV, 106% of their mean size (0.05 eV without RPBE)", "signs": "agree"}, "rates": {"about": "By transition-state theory, at kT/h over the highest in free energy of the top and the two sides, with no tunnelling, diffusion or count of equivalent paths. Where two fragments meet, a constant is per site, and is to be multiplied by both coverages. The adsorbate's atoms vibrate harmonically on a rigid slab, with imaginary modes and those under 50 cm⁻¹ raised to that, which understates the entropy of what is loosely bound.", "°C": [200, 300, 400], "forward": {"rev-vdW-DF2_zero_point_change_to_the_top_eV": -0.02, "rev-vdW-DF2_prefactor_over_the_top_at_300_°C_per_s": "3.2e+12", "log10_rate_constant_per_s": {"rev-vdW-DF2": [5.3, 6.6, 7.5], "r²SCAN+rVV10": [5.1, 6.4, 7.4], "optB88-vdW": [4.3, 5.7, 6.8], "RPBE": [4.9, 6.2, 7.2], "range": [1.0, 0.9, 0.7], "range_without_RPBE": [1.0, 0.9, 0.7]}}, "backward": {"rev-vdW-DF2_zero_point_change_to_the_top_eV": -0.02, "rev-vdW-DF2_prefactor_over_the_top_at_300_°C_per_s": "2.2e+11", "log10_rate_constant_per_s": {"rev-vdW-DF2": [1.4, 3.1, 4.3], "r²SCAN+rVV10": [0.7, 2.5, 3.8], "optB88-vdW": [-0.1, 1.9, 3.3], "RPBE": [-3.5, -0.9, 0.9], "range": [4.9, 4.0, 3.4], "range_without_RPBE": [1.5, 1.2, 1.0]}}}, "in_rev-vdW-DF2": {"apart": {"SiClOC(CH3)(CHC(CH3)(O))*": "C to 1 Si (×3); O to 1 Si; Si to 2 Si", "SiOC(CH3)(CHC(CH3)(O))*": "C to 1 Si; O to 1 Si; Si to 1 Ni and 3 Si", "Cl*": "Cl to 1 Si"}, "along_the_path": {"before": {"eV_against_the_top_on_the_structures_mesh": -0.66, "parting_Si15–Cl16_Å": 2.08, "bonded": "C to 1 Si (×3); O to 1 Si; Si to 2 Si"}, "top": {"eV_against_the_top_on_the_structures_mesh": 0.0, "parting_Si15–Cl16_Å": 2.45, "bonded": "C to 1 Si (×3); O to 1 Si; Si to 2 Ni and 3 Si; Cl to 1 Si"}, "after": {"eV_against_the_top_on_the_structures_mesh": -0.49, "parting_Si15–Cl16_Å": 3.53, "bonded": "C to 1 Si (×3); O to 1 Si; Si to 2 Ni and 3 Si; Cl to 1 Si"}}, "at_the_top": {"bonds_to_the_slab_Å": {"C5–Si(s)": [1.98], "O6–Si(s)": [1.68], "C7–Si(s)": [1.97], "C9–Si(s)": [2.03], "Si15–Si(s)": [2.34, 2.47, 2.52], "Si15–Ni(s)": [2.54, 2.82], "Cl16–Si(s)": [2.44]}, "own_bonds_Å": {"C1–C5": 1.52, "C5–O6": 1.46, "C5–C7": 1.55, "C7–C9": 1.55, "C9–C10": 1.52, "C9–O14": 1.46, "O14–Si15": 1.68, "Si15–Cl16": 2.45}, "bader_charge_e": -2.68, "bader_charges_e": {"C1": 0.04, "C5": -0.12, "O6": -1.29, "C7": -0.59, "C9": -0.06, "C10": 0.03, "O14": -1.28, "Si15": 1.11, "Cl16": -0.63}, "work_function_eV": {"clean": 4.92, "with_it": 4.93}, "d_band_centre_of_the_bonded_atoms_when_clean_eV": -2.1, "largest_move_of_a_slab_atom_Å": 0.62, "wavenumbers_cm-1": "65i 78 126 141 161 179 203 219 225 252 269 283 293 321 354 372 423 463 495 530 639 659 769 809 818 865 895 982 1005 1033 1058 1090 1098 1116 1190 1342 1353 1406 1419 1433 1443 2892 2925 2939 2987 3002 3019 3061", "structure_Å": "C1 0.00 0.00 2.60; H2 -1.09 -0.03 2.62; H3 0.39 -0.40 3.55; H4 0.31 1.05 2.52; C5 0.60 -0.77 1.43; O6 2.01 -0.37 1.44; C7 0.55 -2.32 1.47; H8 1.20 -2.67 2.30; C9 -0.80 -3.07 1.60; C10 -1.86 -2.51 2.53; H11 -2.27 -1.55 2.17; H12 -1.46 -2.38 3.54; H13 -2.70 -3.22 2.58; O14 -0.50 -4.40 2.10; Si15 -0.88 -5.55 0.94; Cl16 -1.70 -7.25 2.50; Si(s) -0.25 -0.34 -0.31; Si(s) 2.78 -0.03 -0.02; Si(s) 1.43 -2.89 -0.20; Si(s) -1.47 -3.42 -0.28; Ni(s) 0.31 -4.51 -1.39; Si(s) -2.12 -7.52 0.12; Ni(s) -3.16 -5.38 -0.17; Si(s) 1.16 -6.22 0.01"}}, "doubts": ["Some of these results are doubtful; see the notes after them."], "notes_on_the_results": {"doubts": ["SiOC(CH3)(CHC(CH3)(O))* moves an atom of the slab by 0.92 Å, so it doesn't simply lie on the face as that was cut."]}, "run_times": ["a search for a fragment's poses with the learned potential PET-MAD (106 atoms): 1,034 s on 16 vCPUs (AMD EPYC).", "a search for a step's saddles with the learned potential PET-MAD (106 atoms): 722 s on 16 vCPUs (AMD EPYC).", "rev-vdW-DF2 search for a saddle and its ends in our DFT code, with the learned potential PET-MAD choosing the steps (106 atoms): 866 s on 16 vCPUs (AMD EPYC).", "rev-vdW-DF2 relaxation of a slab in our DFT code (90 atoms): 40 s on 16 vCPUs (AMD EPYC).", "rev-vdW-DF2 single point on a slab in our DFT code, with a search for lower electronic states, 3 runs (90 to 106 atoms): 27 to 432 s each on 16 vCPUs (AMD EPYC).", "r²SCAN+rVV10 single point on a slab in our DFT code, with a search for lower electronic states, 2 runs (90 to 106 atoms): 126 to 212 s each on 16 vCPUs (AMD EPYC).", "optB88-vdW single point on a slab in our DFT code, with a search for lower electronic states, 2 runs (90 to 106 atoms): 44 to 58 s each on 16 vCPUs (AMD EPYC).", "RPBE single point on a slab in our DFT code, with a search for lower electronic states, 2 runs (90 to 106 atoms): 29 to 55 s each on 16 vCPUs (AMD EPYC).", "searches for saddles and their ends with a learned potential, and not DFT (106 atoms): 26 s on one shared H100.", "rev-vdW-DF2 force constants of an adsorbate by finite differences in our DFT code, 3 runs (106 atoms): 641 to 1,019 s each on 16 vCPUs (AMD EPYC)."]}